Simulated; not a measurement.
{"formula": "Cd5ZnO6", "space_group": "C2/m", "property": "effective masses", "method": {"name": "r²SCAN without spin–orbit coupling or phonons, as the bare bands' conductivity masses, averaged over each edge's carriers at 300 K", "program": "The DFT code and BoltzTraP2 26.3.1"}, "notes": ["A carrier's mass is the harmonic mean over directions.", "The distance to the next band is the least at one k-point, among the states within 0.1 eV of the edge.", "Coordinates of k are in the reciprocal axes of the conventional cell.", "The remaining notes are on the crystal's structure and ground state.", "The gap of an oxide of Zn, Cd, In or tetravalent Sn in r²SCAN is often half the real one."], "caution": "Some of these results are doubtful; see the notes after them.", "structure": {"cell": {"a": 5.679, "b": 9.861, "c": 5.672, "beta": 109.41}, "sites": [["Cd", "2a", 0, 0, 0], ["Cd", "4g", 0, 0.334, 0], ["Cd", "4h", 0, 0.1668, 0.5], ["Zn", "2d", 0, 0.5, 0.5], ["O", "4i", 0.2675, 0, 0.7306], ["O", "8j", 0.2413, 0.3411, 0.7446]], "relaxed_in": "r²SCAN", "starting_structure": "a calculated one from the Alexandria database"}, "values": {"electron_mass_mₑ": 0.16, "electron_masses_by_direction_mₑ": {"at 9° from the normal to the bc plane": 0.16, "along b": 0.16, "at 9° from c": 0.16}, "electron_density_of_states_mass_mₑ": 0.15, "effective_density_of_conduction_states_at_300_K_per_cm3": 1.5e+18, "conduction_bottom_at": "Γ", "distance_to_the_next_conduction_band_eV": 4.77, "hole_mass_mₑ": 1.1, "hole_masses_by_direction_mₑ": {"at 29° from a": 0.83, "at 29° from the normal to the ab plane": 1.2, "along b": 1.7}, "hole_density_of_states_mass_mₑ": 5.9, "effective_density_of_valence_states_at_300_K_per_cm3": 3.6e+20, "valence_top_at": "zone-boundary point k = (0.5, 0.5, −0.5)", "distance_to_the_next_valence_band_eV": 0.0}, "measured": ["Measured on ZnCd5O6 (alloy, Fm-3m): electron mass 0.17 m_e (film, 100 nm, ARPES)."], "ground_state": {"method": "r²SCAN", "program": "dft", "energy_above_hull_meV_per_atom": 43, "magnetic_order": "none"}, "notes_on_the_results": {"notes": ["HSE06 puts the valence top near k = (0.44, 0, −0.59), so the holes' masses may differ from these.", "The gap of these bands, 0.20 eV, is well under HSE06's with spin–orbit coupling, 1.02, so a light band's mass is probably too light."], "on_the_method": {"known_error": "These bands' gap is far from HSE06's, which our tests don't cover, and a light band's mass can then be off by a factor of two or more."}}, "run_times": {"this_property": ["r²SCAN single point with band energies, 5 runs (12 atoms, 180 k-points): from 6 s (bands at 109 k-points) to 16 s (bands at 263 k-points) on 16 vCPUs, summing to 48 s.", "BoltzTraP2, band interpolation and Boltzmann transport (12 atoms, 6 bands, 626 irreducible k-points): 18 s on 4 vCPUs (AMD EPYC).", "Together these used 14 vCPU-minutes."]}}